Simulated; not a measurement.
{"formula": "Ba2BeO3", "space_group": "Cmce", "property": "band gap", "method": {"name": "HSE06, without phonons or spin–orbit coupling, but for the values that name the coupling", "program": "dft", "known_error": "In our tests on four oxides of alkali or alkaline-earth metals to which it gave over 4 eV, HSE06 was 1.0 to 1.7 eV narrower than the measured band gap."}, "notes": ["Coordinates of k are in the reciprocal axes of the conventional cell.", "In hindsight, the tests on four oxides probably overstate HSE06's error by about a fifth, since for Li₂O and CaO they set its indirect gap against a measured one that is probably direct. With its direct gaps for those two, HSE06 is about 0.8 to 1.35 eV too narrow."], "values": {"band_gap_eV": 4.31, "gap_type": "indirect", "valence_top_at": "Γ", "conduction_bottom_at": "zone-boundary point k = (0, 1, 0)", "least_direct_gap_eV": 4.34, "least_direct_gap_at": "zone-boundary point k = (0, 1, 0)", "band_gap_with_spin_orbit_eV": 4.31}, "structure": {"cell": {"a": 5.49, "b": 11.23, "c": 12.129}, "sites": [["Ba", "8f", 0, 0.0612, 0.1473], ["Ba", "8f", 0, 0.1463, 0.5808], ["Be", "8f", 0, 0.2395, 0.3292], ["O", "8e", 0.25, 0.2582, 0.25], ["O", "8f", 0, 0.089, 0.3662], ["O", "8f", 0, 0.1674, 0.9381]], "relaxed_in": "r²SCAN", "starting_structure": "a guess, made by putting other elements into another crystal's structure, and relaxing or resizing it with learned potentials"}, "ground_state": {"method": "r²SCAN", "program": "dft", "energy_above_hull_meV_per_atom": 52, "band_gap_eV": 3.35, "magnetic_order": "none"}, "notes_on_the_results": {"notes": ["Spin–orbit coupling doesn't change the gap in r²SCAN on this structure, and so is taken not to change HSE06's."]}, "run_times": {"this_property": ["HSE06 single point with band energies (24 atoms, 24 k-points, bands at 4 k-points): 44 s on 16 vCPUs (Intel Xeon).", "r²SCAN+SOC single point with band energies (24 atoms, 24 k-points, with a search for the band edges over many further k-points): 30 s on 16 vCPUs (Intel Xeon).", "Together these used 20 vCPU-minutes.", "Of these, the runs added for a study of the band edges with spin–orbit coupling (methods run: r²SCAN+SOC) used 8.0 vCPU-minutes.", "A calculation may also rest on runs that weren't added for it."]}}